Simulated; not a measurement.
{"formula": "HgCo2S4", "space_group": "Fd-3m", "property": "refractive index and optical absorption", "method": {"name": "r²SCAN by independent particles, moved to HSE06's gap, without excitons, local fields, phonons or spin–orbit coupling", "program": "dft"}, "notes": ["The onsets share the error of HSE06's gap. In our tests on eight compounds of Cr, Fe, Co or Ni without moments, HSE06's gap was always wider than the measured one, by 0.5 to 2.3 eV, about as much as it lay above plain r²SCAN's.", "Coordinates of k are in the reciprocal axes of the conventional cell."], "caution": "Some of these results are doubtful; see the notes after them.", "structure": {"origin_choice": 2, "cell": {"a": 9.853}, "sites": [["Hg", "8a", 0.125, 0.125, 0.125], ["Co", "16d", 0.5, 0.5, 0.5], ["S", "32e", 0.2703, 0.2703, 0.2703]], "relaxed_in": "r²SCAN", "starting_structure": "a calculated one, made by putting other elements into a structure from the Materials Project or the Crystallography Open Database and relaxing it with the learned potential PET-OMat"}, "values": {"refractive_index_at_long_wavelengths": 3.33, "electronic_permittivity": 11.1, "refractive_index_at_589_nm": 4.19, "abbe_number": null, "onset_of_direct_absorption_at_1_per_μm_eV": 2.01, "onset_above_band_gap_eV": 0.6, "onset_of_direct_absorption_at_10_per_μm_eV": 2.31, "direct_absorption_at_589_nm_per_μm": 3.6, "efficiency_of_an_ideal_solar_cell_0.5_μm_thick_by_direct_absorption_percent": 14.3}, "ground_state": {"method": "r²SCAN", "program": "dft", "energy_above_hull_meV_per_atom": 21, "magnetic_order": "none"}, "notes_on_the_results": {"notes": ["The shift to HSE06's gap, of 1.06 eV, is probably set by d or f levels. It would then be false for the other transitions, and this spectrum far from the real one.", "Every transition is moved up by 1.06 eV, which makes the least direct gap 2.00 eV, as in HSE06. The band gap in HSE06 is 1.41 eV, and without phonons nothing is absorbed between the two.", "The transition across r²SCAN's least direct gap, at a point near k = (0.67, 0, 0), is weak: its Kane energy 2|p|²/m is 0.15 eV, as a mean over polarisations. That is summed over the 2 transitions within about 0.03 eV of the lowest. The first transition at that point whose mean Kane energy is 1 eV or more lies 1.52 eV higher.", "Up to 9 eV, the mean ε₂, smoothed by 0.1 eV, has peaks of 17 at 3.2 eV and 10 at 4.7 eV.", "Light of 589 nm lies above the direct gap, so the index there is the real part of a complex one, which we haven't tested and which can change fast with the wavelength. The index rises by 0.7541 from 656 to 486 nm, for an Abbe number of 4.2, which doesn't count, since the crystal absorbs at or near those wavelengths.", "Sunlight (AM1.5G) offers 32.4 mA/cm² above the band gap of 1.41 eV, of which a film 500 nm thick on a mirror, with no reflection at its front, absorbs 14.2 by direct transitions. With only the radiative loss of a perfect absorber with that gap, a film's efficiency would be 14.3%. With so indirect a gap a real film also absorbs with a phonon's help, as silicon does, and could be far more efficient. That is as uncertain as the absorption near the edge.", "The shift exceeds the gap that it corrects, so the strength of the absorption near the edge is uncertain. If p, d or f levels of Hg form a band edge, spin–orbit coupling mixes them, which can brighten a weak or forbidden transition, though not one that parity forbids.", "If this gap lies between the filled and the empty d levels of Co, HSE06 may overstate it, since in pyrite it sets such levels over 1 eV farther apart than GW does (Zhang and Jiang, 2021, Front. Chem. 9, 747972). The onsets would then be too high, and the index too low.", "The remaining notes are on the crystal's structure and ground state.", "Without spin–orbit coupling, a narrow gap in r²SCAN of a compound of Sb, Te, Hg or Tl can be too wide as well as too narrow."], "on_the_method": {"known_error": "In our test on pyrite, in which so large a shift was set by d levels, this method put the edge of absorption over 1 eV too high."}}, "run_times": {"this_property": ["HSE06 single point with band energies (14 atoms, 4×4×4 k-mesh, bands at 2 k-points): 30 s on 16 vCPUs (Intel Xeon).", "r²SCAN single point with independent-particle optics (14 atoms, 5×5×5 k-mesh, 147 bands, k·p interpolation between the k-points): 51 s on 4 vCPUs (Intel Xeon).", "r²SCAN single point with independent-particle optics (14 atoms, 5×5×5 k-mesh, 1 k-point for the optics, 40 empty bands): 15 s on 4 vCPUs (Intel Xeon).", "Together these used 12 vCPU-minutes."]}}